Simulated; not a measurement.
{"formula": "SbI3", "space_group": "R-3", "property": "point defect", "of": {"defect": "O on I's site"}, "method": {"name": "r²SCAN+rVV10 supercell at one k-point, searched from several starting structures in PBEsol, corrected for its size, and set against HSE06's band edges", "program": "VASP 6.6.1, with our DFT code for the band edges and the permittivity, and pydefect 0.10.1 for the correction", "known_error": "Twenty-four acceptors' levels were 0.26 eV from measured ones on average, and mostly too deep; formation energies were 0.5 eV off for Schottky and Frenkel pairs, nearly all in halides, and a like calculation of neutral oxygen vacancies was 0.8 eV off."}, "notes": ["Charges from +1 to −1 were calculated, in a supercell of 48 atoms whose images lie 13.3 Å apart. There, at one mean-value k-point, away from Γ, VASP relaxed nine defect structures with PBEsol, and then, with r²SCAN+rVV10, the best at each charge that the defect held. A relaxation stops, often at its first step in the second functional, once it is predicted to gain under 4 meV more in the first or 8 meV in the second, and that gain is counted. One that runs out of steps may have up to 50 meV left. The size correction (after Kumagai and Oba) uses a static permittivity of 7 to 22 by axis.", "The remaining notes are on the crystal's structure and ground state.", "The gap of a halide in r²SCAN+rVV10 is typically 25 to 35% too narrow, by our tests.", "With spin–orbit coupling a gap in r²SCAN+rVV10 is usually too narrow, so it needn't be nearer the real one than the gap without."], "caution": "Some of these results are doubtful; see the notes after them.", "structure": {"cell": {"a": 7.424, "c": 20.703}, "sites": [["Sb", "6c", 0, 0, 0.1683], ["I", "18f", 0.0058, 0.3366, 0.919]], "relaxed_in": "r²SCAN+rVV10", "starting_structure": "a measured one from the Crystallography Open Database"}, "values": {"host_band_gap_eV": 2.61, "stable_charges": [0, -1], "further_charges_may_be_stable": true, "transition_levels": [{"charges": "0/-1", "above_valence_band_eV": null, "below_conduction_band_eV": null}], "formation_energy_with_fermi_level_at_valence_band_top_eV": {"0": null, "-1": 1.95}, "formation_energy_with_fermi_level_in_mid_gap_eV": 0.64, "growth_for_these_energies": {"chemical_potentials_from_elements_at_0_K_eV": {"O": -2.46, "I": -0.49}, "in_equilibrium_with": ["elemental Sb", "solid Sb₃O₄I from the Materials Project"]}}, "ground_state": {"method": "r²SCAN+rVV10", "program": "our DFT code", "energy_above_hull_meV_per_atom": 0, "magnetic_order": "none"}, "notes_on_the_results": {"notes": ["Aligned by the mean electrostatic potential, HSE06's valence-band top lies 0.23 eV below r²SCAN+rVV10's, and its conduction-band bottom 0.14 eV above r²SCAN+rVV10's, whose gap is 2.25 eV with the supercell's settings. These values leave out spin–orbit coupling, which narrows the ground state's gap by 0.41 eV. Unless it is said below, a deep level stays put while those edges move, so its depth changes by that edge's shift.", "The level (0/−1) isn't settled: at a charge of 0, the search for a trapped hole found only one that has at most a quarter of its orbital on any one atom, and whose depth this method can't give. Such a carrier can still be a small polaron that one atom shares with its neighbours. By r²SCAN or r²SCAN+rVV10, with the self-interaction taken out, most that we examined had over two thirds of their orbital on seven atoms. It isn't known whether the defect can turn positive.", "At a charge of −1, it has 2 Sb at 2.00 to 2.03 Å, where I had 2 Sb at 3.00 to 3.07 Å, and lies 1.0 Å off the site.", "By these energies the crystal can't form from I₂ at 1000 K and 1 bar (−1.06 eV for I), so the growth that needs the least of that gas is taken, whether or not it is the best.", "These further numbers aren't settled. A state at a charge of 0 isn't counted, since a carrier might trap itself more deeply. If it is counted, then by r²SCAN+rVV10's own states, at +1, 0 and −1, (0/−1) lies 0.02 eV above the valence-band top. A carrier in a wide orbital is counted from its band edge there, and moves with it from r²SCAN to HSE06. The energy of a hole in a wide orbital depends on the cell. At its one k-point, the perfect crystal's highest filled level lies 0.08 eV below the valence-band top. At a charge of 0 the search for a trapped hole found one that is bound by 0.36 eV, but only 21% of it lies on its leading atom. The distortion that traps the hole costs 0.38 eV, so that its light would peak at 1.87 eV.", "These numbers aren't settled, and are only for information. With the Fermi level at the valence-band top, the formation energy came out at 1.79 eV or less at a charge of 0. A bound isn't a run's energy, but that of the next charge with a weakly bound carrier added.", "With the Fermi level at the valence-band top, the formation energy is 2.04 eV at a charge of +1. By these runs that charge is never stable, and in a larger cell the defect may not keep it.", "With the Fermi level less than 0.66 eV below the conduction-band bottom its energy is below zero, so it would form until it had pushed the Fermi level back.", "Only the nearest neighbours are listed, so longer bonds may be left out. HSE06 often makes so wide a gap too narrow, by a few tenths of an eV or, in the widest, by over 2 eV, so levels may lie further from one edge or both than is given, and one just inside the true gap may be missed. The edges' error also passes into the formation energies of charged states, and of those with a shallow or localised carrier."]}, "run_times": {"this_property": ["Our DFT code, r²SCAN single point, 2 runs (8 atoms): 9 s (3×3×3 k-mesh) and 13 s (5×5×5 k-mesh) on 4 vCPUs (AMD EPYC).", "Our DFT code, r²SCAN single point with band energies, 3 runs (8 atoms, 3×3×3 k-mesh): from 11 s (bands at 15 k-points) to 17 s (bands at 51 k-points) on 4 vCPUs (AMD EPYC), summing to 43 s.", "Our DFT code, HSE06 single point with band energies (8 atoms, 3×3×3 k-mesh, bands at 6 k-points): 50 s on 16 vCPUs (AMD EPYC).", "Our DFT code, r²SCAN single point with band energies (8 atoms, 4×4×4 k-mesh, bands at 4 k-points): 12 s on 4 vCPUs (AMD EPYC).", "Our DFT code, r²SCAN DFPT Γ-point phonons, permittivity and Born charges with their ground state (8 atoms, 4×4×4 k-mesh, further k-points of its own for the field's response): 23 s on 16 vCPUs (AMD EPYC).", "pydefect, finite-size charge corrections, 11 runs: 2 s each on 4 vCPUs (Intel Xeon), summing to 22 s.", "Its runs, timed or not, include those on the perfect crystal, and any on an element, but not those behind its hull of competing phases."]}}